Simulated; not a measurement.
{"formula": "SrCa2WN4", "space_group": "Pmn2_1", "property": "relaxed structure and formation energy", "method": {"name": "r²SCAN", "program": "dft", "known_error": "On compounds other than oxides and halides in our tests, it missed measured formation enthalpies by 0.06 eV per atom and volumes by 1.6% on average. Its competing phases and elements may have used any of our builds. Put on one zero, their energies agreed within 0.13 meV per atom in nine of ten, but about one magnetic run in fifty ended in another state."}, "notes": ["A learned potential took the relaxation's first steps, and DFT finished it. No distortion of lower symmetry was looked for, except any that an order of spins or orbitals brings, so the crystal may be unstable against one.", "The values with spin–orbit coupling rest on a further run, with no atom moved. All the others leave it out.", "The hull is built from a list of measured and predicted phases of these elements, in the same method. Most of those were relaxed by a learned potential and then loosely by DFT, which in a few left the potential's cell as it was.", "In our tests the cohesive energies of 22 transition metals missed by 0.4 eV per atom on average, and a compound carries its elements' errors in proportion.", "A label such as N1 counts that element's sites, in the structure's order.", "The formation energy is relative to fcc Sr (ferromagnetic in r²SCAN, unlike the real metal; the moments lower that metal by about 8 meV per Sr atom), fcc Ca, bcc W and N₂ molecules.", "The gap in r²SCAN is typically 20 to 30% too narrow, by our tests."], "structure": {"cell": {"a": 7.8, "b": 6.479, "c": 5.544}, "sites": [["Sr", "2a", 0, 0.1552, 0], ["Ca", "4b", 0.245, 0.3265, 0.4922], ["W", "2a", 0, 0.8149, 0.4651], ["N", "2a", 0, 0.1023, 0.5287], ["N", "2a", 0, 0.7974, 0.1324], ["N", "4b", 0.2031, 0.6826, 0.5658]], "relaxed_in": "r²SCAN", "before_relaxation": {"source": "a calculated one from the Alexandria database", "space_group": "Pmn2_1", "cell": {"a": 7.777, "b": 6.526, "c": 5.648}, "sites": [["Sr", "2a", 0, 0.1508, 0], ["Ca", "4b", 0.2451, 0.3281, 0.4914], ["W", "2a", 0, 0.8151, 0.4688], ["N", "2a", 0, 0.1028, 0.5335], ["N", "2a", 0, 0.7958, 0.1385], ["N", "4b", 0.2045, 0.6825, 0.5722]]}}, "values": {"formation_energy_eV_per_atom": -1.235, "energy_above_hull_meV_per_atom": 18, "cohesive_energy_eV_per_atom": 5.37, "band_gap_eV": 3.09, "gap_is_direct": false, "least_direct_gap_eV": 3.12, "density_g_per_cm3": 4.83, "volume_Å3_per_atom": 17.51, "magnetic_order": "none", "formation_energy_with_spin_orbit_eV_per_atom": -1.229, "band_gap_with_spin_orbit_eV": 3.09, "least_direct_gap_with_spin_orbit_eV": 3.11, "dimensions_of_bonding": 3, "is_polar": true, "nearest_neighbours_Å": {"W–N": 1.85, "Ca–N": 2.28, "Sr–N": 2.43}, "neighbours": {"Sr": "5 N (4 at 2.43 to 2.64 and 1 at 2.95 Å) [distorted SrN₅ trigonal bipyramid]", "Ca": "5 N (4 at 2.28 to 2.41 and 1 at 3.21 Å)", "W": "4 N (1 at 1.85, 2 at 1.89 and 1 at 1.90 Å) [WN₄ tetrahedron, angles 104 to 114°]", "N1": "1 W at 1.90 Å, 2 Ca at 2.41 Å and 2 Sr at 2.64 and 2.95 Å", "N2": "1 W at 1.85 Å, 2 Ca at 2.28 Å and 1 Sr at 2.43 Å", "N3": "1 W at 1.89 Å, 3 Ca (1 at 2.37, 1 at 2.40 and 1 at 3.21 Å) and 1 Sr at 2.57 Å"}, "shortest_distances_of_other_pairs_Å": {"Sr–W": 3.39, "Ca–W": 3.42, "Sr–Ca": 3.51, "Ca–Ca": 3.57}, "lowest_mixture_of_other_formulas": [{"formula": "Ca3WN4", "space_group": "Pmn2_1", "share_of_atoms": 0.667, "formation_energy_eV_per_atom": -1.278, "structure_is_from": "OQMD"}, {"formula": "Sr3WN4", "space_group": "C2/c", "share_of_atoms": 0.333, "formation_energy_eV_per_atom": -1.183, "structure_is_by_analogy": true}], "energy_above_that_mixture_meV_per_atom": 11}, "measured": ["Measured on SrCa2WN4 (Pbca): volume 16.82 Å³/atom (diffraction)."], "notes_on_the_results": {"notes": ["Through its 5 N, Sr shares edges with 4 Ca and 1 W, and corners with 2 Sr (Sr–N–Sr 166°), 4 Ca and 3 W. Through its 5 N, Ca shares edges with 2 Sr, 2 Ca and 1 W, and corners with 2 Sr, 4 Ca (Ca–N–Ca 105 to 163°) and 3 W. Through its 4 N, W shares edges with 1 Sr and 2 Ca, and corners with 3 Sr and 6 Ca.", "The crystal lies 18 meV per atom above another structure of this formula, a measured one (COD 7222546) in space group Pbca. That structure has a formation energy of −1.254 eV per atom and 16.7 Å³ per atom, and is listed with 64 atoms in its primitive cell. On its own mesh of k-points, that structure's gap is 3.0 eV in r²SCAN.", "No moments survive from a start with parallel spins.", "The band gap is indirect, from Γ to a point near k = (0, 0.14, 0). At their nearest, the two edges' k-points lie 0.13 Å⁻¹ apart. The least direct gap lies at a point near k = (0, 0.13, 0). Here k is in the reciprocal axes of the conventional cell."]}, "run_times": {"relaxation_and_ground_state": ["The learned potential PET-MAD, first guess at the structure, which DFT may not use (16 atoms): 14 s on 4 vCPUs (AMD EPYC).", "r²SCAN single point, 3 runs (16 atoms): from 11 s (24 k-points) to 25 s (144 k-points) on 4 vCPUs (AMD EPYC), summing to 59 s.", "r²SCAN relaxation (16 atoms, 36 k-points, 5 steps): 22 s on 4 vCPUs (AMD EPYC).", "r²SCAN single point with band energies (16 atoms, 36 k-points, bands at 72 k-points): 16 s on 16 vCPUs (AMD EPYC).", "r²SCAN single point with band energies, 2 runs (16 atoms, 36 k-points): 15 s (bands at 7 k-points) and 17 s (bands at 16 k-points) on 4 vCPUs (AMD EPYC).", "r²SCAN+SOC single point with band energies (16 atoms, 24 k-points, bands at 13 k-points): 18 s on 16 vCPUs (AMD EPYC).", "Together these used 18 vCPU-minutes."]}}